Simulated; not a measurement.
{"material": "amorphous Al₀.₆Si₀.₄O₁.₂₄N₀.₃₁ on 4H-SiC", "family": "amorphous insulators on GaN and silicon carbide", "design": {"channel": "4H-SiC", "host": "Al", "guest": "Si", "share": 0.4, "nitrogen": 0.2}, "what": "one cell of amorphous Al₀.₆Si₀.₄O₁.₂₄N₀.₃₁", "formula": "Al29N15O59Si19", "method": "Quenched from the melt with the learned potential PET-MAD, which also gave the vibrations, and relaxed with its cell in r²SCAN (our DFT code). The gap with vibrations is from one snapshot, so its difference from the gap at rest is noisy. A gap is at Γ. It passes over one filled level for every 20 anions, and up to as many empty ones that are spread over fewer than ten atoms. The optical permittivity is from r²SCAN in VASP.", "check_against_measurements": {"summary": "Barriers for holes were compared with 18 photoemission values from three groups, mostly of simple oxides on GaN. A change of insulator within one group's values was 0.63 eV off, against 1.03 eV for predicting no change, but among the metal oxides alone it was hardly better than predicting no change. Barriers for electrons failed the same check (1.6 eV off, no better than no change), and oxynitrides, the interface's own dipole and the other properties are unchecked.", "properties": {"barrier for holes": {"bar": "missed, with an error in a change of 0.63 eV, where 0.5 was allowed and predicting no change gives 1.03", "least_change_taken_as_resolved": "0.65 eV"}}, "failed": {"barrier for electrons": "an error in a change of 1.63 eV, against a bar of 0.50 and 1.60 for predicting no change"}}, "known_limit": "Against 12 measured cases on GaN and SiC, ten of this method's conduction edges were within about 0.8 eV, as often high as low. MgO's was about 3 eV too low, and that of an oxide of Al and Ti 1.5 eV too high. So a change in the barrier for electrons between insulators was no better than predicting none.", "caveats": ["By our own rule, a cell is partly crystallised if its cations' strongest Bragg peak is over half a perfect crystal's. Glassy ones have 0.15 to 0.4 of it, and some lie between.", "The hybrid's gaps of these glasses can miss those of real films by about 2 eV either way. Silica's is 9.9 eV against a measured 8.9 (Afanas'ev and Stesmans, 2000), and MgO's barriers on GaN are 2.3 eV for holes and 0.1 for electrons, against a measured 1.2 and 2.8 (Supardan and colleagues, 2019)."], "quench_ps": 13.8, "partly_crystallised": false, "density_g_cm3": 2.565, "optical_permittivity_zz": 2.604, "gap_ev": {"r2scan": 4.128, "hse06": 5.091, "dielectric_dependent_pbe0": 7.068, "dielectric_dependent_pbe0_with_vibrations": 6.859}, "cations": {"Al": {"anions_around": 4.172, "median_bond_angstrom": 1.82}, "Si": {"anions_around": 4.053, "median_bond_angstrom": 1.654}}, "largest_force_left_ev_angstrom": 0.044, "structure_from_learned_potential": {"lattice_angstrom": [[11.713, 0.0, 0.0], [0.0, 11.713, 0.0], [0.0, 0.0, 11.713]], "sites_fractional": [["Al", 0.3451, 0.2159, 0.0511], ["Al", 0.5994, 0.76, 0.0993], ["O", 0.8712, 0.6907, 0.0212], ["Al", 0.912, 0.4503, 0.3327], ["N", 0.9215, 0.3328, 0.2262], ["O", 0.0105, 0.3071, 0.6067], ["O", 0.7103, 0.8367, 0.0338], ["Si", 0.7296, 0.2831, 0.4631], ["Si", 0.1344, 0.1607, 0.8815], ["O", 0.2862, 0.8064, 0.8926], ["Al", 0.9379, 0.3369, 0.8663], ["O", 0.4778, 0.8345, 0.1129], ["Al", 0.3237, 0.3053, 0.6059], ["N", 0.081, 0.8978, 0.6281], ["N", 0.6849, 0.7465, 0.4221], ["N", 0.766, 0.7809, 0.8155], ["Al", 0.5092, 0.8874, 0.6144], ["Si", 0.2574, 0.5205, 0.7093], ["N", 0.3459, 0.6275, 0.7345], ["Si", 0.9395, 0.7601, 0.1206], ["O", 0.2816, 0.3789, 0.7393], ["O", 0.7966, 0.4058, 0.4432], ["O", 0.4217, 0.2688, 0.1751], ["O", 0.0288, 0.0883, 0.941], ["Si", 0.7598, 0.8822, 0.7208], ["Si", 0.0553, 0.5493, 0.743], ["O", 0.4816, 0.2266, 0.9731], ["O", 0.7668, 0.2322, 0.5881], ["Al", 0.6877, 0.5182, 0.7527], ["O", 0.2122, 0.2945, 0.4987], ["O", 0.0939, 0.2979, 0.8879], ["Al", 0.7153, 0.2415, 0.7412], ["Al", 0.9894, 0.7257, 0.3309], ["O", 0.7579, 0.195, 0.363], ["O", 0.355, 0.1423, 0.3812], ["Al", 0.8864, 0.0877, 0.864], ["O", 0.8069, 0.9701, 0.417], ["O", 0.32, 0.5197, 0.1946], ["Al", 0.1836, 0.0129, 0.6588], ["Si", 0.5136, 0.4204, 0.4731], ["O", 0.6387, 0.1297, 0.8003], ["O", 0.5738, 0.6093, 0.7412], ["O", 0.0819, 0.6849, 0.4428], ["Al", 0.2817, 0.6573, 0.8817], ["O", 0.8541, 0.843, 0.6094], ["Al", 0.0191, 0.2131, 0.2535], ["O", 0.4425, 0.4339, 0.3572], ["Si", 0.6921, 0.1486, 0.2478], ["O", 0.4883, 0.7368, 0.5703], ["O", 0.3096, 0.9574, 0.7154], ["N", 0.5205, 0.4558, 0.0832], ["N", 0.1732, 0.54, 0.8385], ["O", 0.0412, 0.2141, 0.4078], ["Al", 0.5502, 0.3041, 0.095], ["O", 0.6565, 0.6642, 0.2081], ["Al", 0.4276, 0.1413, 0.2507], ["O", 0.9643, 0.4552, 0.7819], ["O", 0.0191, 0.883, 0.3624], ["O", 0.7794, 0.5797, 0.6332], ["Al", 0.2146, 0.3927, 0.8872], ["Al", 0.913, 0.203, 0.6343], ["Al", 0.541, 0.1085, 0.9048], ["O", 0.5999, 0.5353, 0.4811], ["Al", 0.5457, 0.6783, 0.4401], ["O", 0.7815, 0.5813, 0.8558], ["Si", 0.3603, 0.5427, 0.3241], ["Al", 0.454, 0.9667, 0.0604], ["O", 0.4386, 0.6551, 0.3432], ["O", 0.4249, 0.4104, 0.5767], ["O", 0.3554, 0.5944, 0.9895], ["O", 0.9921, 0.8763, 0.0681], ["N", 0.8708, 0.2171, 0.7854], ["O", 0.6673, 0.3769, 0.7533], ["O", 0.5892, 0.0349, 0.0287], ["N", 0.6944, 0.2535, 0.1445], ["O", 0.9686, 0.0705, 0.2088], ["N", 0.1446, 0.5325, 0.6196], ["O", 0.4691, 0.8208, 0.7552], ["O", 0.1375, 0.1198, 0.7516], ["O", 0.033, 0.6869, 0.191], ["Si", 0.3802, 0.4885, 0.0724], ["Al", 0.9716, 0.0195, 0.0675], ["N", 0.8521, 0.8023, 0.2385], ["Si", 0.0723, 0.3268, 0.4879], ["Si", 0.7602, 0.7058, 0.3014], ["Si", 0.9502, 0.9469, 0.6381], ["O", 0.8713, 0.9732, 0.762], ["O", 0.2566, 0.5471, 0.4155], ["Si", 0.818, 0.341, 0.1229], ["Si", 0.4707, 0.683, 0.7017], ["O", 0.3712, 0.1652, 0.605], ["O", 0.7548, 0.027, 0.2056], ["O", 0.2494, 0.1597, 0.951], ["O", 0.7691, 0.4708, 0.13], ["O", 0.8737, 0.3205, 0.9972], ["O", 0.4441, 0.9681, 0.5115], ["O", 0.9419, 0.0696, 0.5809], ["O", 0.5658, 0.1081, 0.2808], ["O", 0.6368, 0.6504, 0.997], ["Al", 0.8832, 0.9558, 0.294], ["Al", 0.6448, 0.5398, 0.1048], ["O", 0.8358, 0.0401, 0.994], ["N", 0.0436, 0.4514, 0.4222], ["Si", 0.3629, 0.8937, 0.8226], ["N", 0.8521, 0.6027, 0.3574], ["Al", 0.1099, 0.9121, 0.475], ["O", 0.5946, 0.3094, 0.4684], ["Al", 0.7211, 0.9809, 0.0659], ["Al", 0.197, 0.1709, 0.3875], ["Si", 0.1298, 0.5585, 0.4719], ["Al", 0.7594, 0.556, 0.4848], ["N", 0.657, 0.9174, 0.6301], ["N", 0.2113, 0.0356, 0.4957], ["O", 0.9937, 0.6705, 0.737], ["O", 0.3027, 0.3776, 0.0099], ["O", 0.1696, 0.1941, 0.2417], ["Al", 0.7366, 0.8755, 0.4975], ["Si", 0.3562, 0.071, 0.5044], ["O", 0.3706, 0.0682, 0.1292], ["Si", 0.7576, 0.7048, 0.94], ["Al", 0.8484, 0.6638, 0.7409], ["O", 0.4291, 0.9869, 0.9047]]}, "structure_after_r2scan": {"lattice_angstrom": [[11.951, -0.144, -0.152], [-0.144, 11.535, -0.108], [-0.152, -0.108, 11.606]], "sites_fractional": [["Al", 0.3488, 0.2116, 0.0469], ["Al", 0.6004, 0.7572, 0.0922], ["O", 0.8675, 0.6871, 0.0209], ["Al", 0.9109, 0.4528, 0.3371], ["N", 0.918, 0.3328, 0.2302], ["O", 0.0112, 0.3144, 0.6061], ["O", 0.7101, 0.8346, 0.0273], ["Si", 0.7269, 0.2867, 0.4626], ["Si", 0.1315, 0.1606, 0.8815], ["O", 0.2964, 0.8097, 0.8964], ["Al", 0.9413, 0.3416, 0.8715], ["O", 0.4839, 0.8331, 0.1073], ["Al", 0.3237, 0.3034, 0.6084], ["N", 0.0754, 0.8946, 0.6311], ["N", 0.6892, 0.7371, 0.4227], ["N", 0.7714, 0.779, 0.8141], ["Al", 0.5151, 0.8892, 0.6119], ["Si", 0.2579, 0.5235, 0.712], ["N", 0.3524, 0.6277, 0.7373], ["Si", 0.9371, 0.7598, 0.1208], ["O", 0.2782, 0.3801, 0.7391], ["O", 0.7923, 0.4121, 0.4412], ["O", 0.4219, 0.2662, 0.1765], ["O", 0.0265, 0.0904, 0.9416], ["Si", 0.7644, 0.8803, 0.7191], ["Si", 0.0603, 0.5562, 0.7476], ["O", 0.4823, 0.2261, 0.9729], ["O", 0.7689, 0.2359, 0.5867], ["Al", 0.6849, 0.5197, 0.746], ["O", 0.2108, 0.2952, 0.5009], ["O", 0.0945, 0.3, 0.8905], ["Al", 0.7182, 0.2429, 0.7392], ["Al", 0.9824, 0.7265, 0.3333], ["O", 0.7538, 0.1955, 0.3632], ["O", 0.3484, 0.135, 0.3796], ["Al", 0.8854, 0.092, 0.8647], ["O", 0.8007, 0.9703, 0.4151], ["O", 0.3176, 0.5135, 0.1955], ["Al", 0.179, 0.0117, 0.6566], ["Si", 0.5122, 0.4164, 0.4772], ["O", 0.643, 0.1307, 0.8007], ["O", 0.5765, 0.6144, 0.7387], ["O", 0.0922, 0.7015, 0.4449], ["Al", 0.2935, 0.6595, 0.8867], ["O", 0.8534, 0.8419, 0.6066], ["Al", 0.0153, 0.2141, 0.2547], ["O", 0.4326, 0.4294, 0.3649], ["Si", 0.6879, 0.1468, 0.246], ["O", 0.4904, 0.7352, 0.5672], ["O", 0.301, 0.9554, 0.7147], ["N", 0.5204, 0.4553, 0.0916], ["N", 0.1797, 0.5448, 0.8415], ["O", 0.0401, 0.2142, 0.4091], ["Al", 0.5492, 0.3025, 0.1002], ["O", 0.6579, 0.6638, 0.2041], ["Al", 0.4252, 0.1376, 0.2524], ["O", 0.9705, 0.4611, 0.7886], ["O", 0.0082, 0.8826, 0.3685], ["O", 0.7796, 0.5798, 0.6327], ["Al", 0.2159, 0.3943, 0.8882], ["Al", 0.9135, 0.2086, 0.6328], ["Al", 0.5456, 0.1114, 0.9029], ["O", 0.5983, 0.5334, 0.4821], ["Al", 0.5477, 0.675, 0.4386], ["O", 0.7801, 0.5769, 0.8547], ["Si", 0.3581, 0.5406, 0.3266], ["Al", 0.4584, 0.9662, 0.0559], ["O", 0.4403, 0.6534, 0.3405], ["O", 0.43, 0.4054, 0.5835], ["O", 0.3653, 0.597, 0.9956], ["O", 0.9938, 0.8739, 0.0667], ["N", 0.8716, 0.2223, 0.7849], ["O", 0.6626, 0.376, 0.7453], ["O", 0.5924, 0.0348, 0.0256], ["N", 0.6924, 0.253, 0.1435], ["O", 0.9621, 0.0688, 0.2102], ["N", 0.1462, 0.5434, 0.6224], ["O", 0.4691, 0.8269, 0.7513], ["O", 0.1331, 0.121, 0.7494], ["O", 0.0256, 0.6857, 0.1949], ["Si", 0.3841, 0.4872, 0.076], ["Al", 0.9712, 0.0181, 0.0668], ["N", 0.849, 0.804, 0.2339], ["Si", 0.0748, 0.3306, 0.4888], ["Si", 0.7618, 0.7061, 0.298], ["Si", 0.9507, 0.9485, 0.6366], ["O", 0.8737, 0.9753, 0.761], ["O", 0.2571, 0.5558, 0.4174], ["Si", 0.8165, 0.3404, 0.1243], ["Si", 0.4732, 0.6847, 0.7], ["O", 0.3648, 0.1612, 0.6063], ["O", 0.75, 0.0261, 0.2046], ["O", 0.2465, 0.1566, 0.9501], ["O", 0.7693, 0.4716, 0.1293], ["O", 0.8743, 0.3207, 0.9993], ["O", 0.4428, 0.967, 0.5126], ["O", 0.9417, 0.0726, 0.5813], ["O", 0.5627, 0.1068, 0.2777], ["O", 0.6366, 0.6447, 0.9903], ["Al", 0.8807, 0.9576, 0.2969], ["Al", 0.6471, 0.5372, 0.1009], ["O", 0.8369, 0.0391, 0.9931], ["N", 0.0462, 0.4582, 0.423], ["Si", 0.3639, 0.8972, 0.8184], ["N", 0.8563, 0.6082, 0.3589], ["Al", 0.1094, 0.8803, 0.4791], ["O", 0.5937, 0.3077, 0.4671], ["Al", 0.7218, 0.9818, 0.0616], ["Al", 0.191, 0.1621, 0.3875], ["Si", 0.1341, 0.5675, 0.4742], ["Al", 0.7564, 0.5658, 0.4822], ["N", 0.661, 0.9159, 0.6294], ["N", 0.2084, 0.0216, 0.4926], ["O", 0.9956, 0.675, 0.7415], ["O", 0.3076, 0.3756, 0.0079], ["O", 0.1613, 0.1908, 0.2421], ["Al", 0.7379, 0.8741, 0.4978], ["Si", 0.3497, 0.0631, 0.504], ["O", 0.3725, 0.0632, 0.1245], ["Si", 0.756, 0.7043, 0.9382], ["Al", 0.8532, 0.6592, 0.746], ["O", 0.4326, 0.9937, 0.8994]]}, "run_times": ["r²SCAN and HSE06 on the channel's crystal in our DFT code (8 atoms): 8 s on 16 vCPUs (Intel Xeon).", "melt, quench and vibrations of the glass with PET-MAD, 6 runs (122 atoms): 1,473 to 1,569 s each on 4 vCPUs (Intel Xeon).", "r²SCAN relaxation of the glass in our DFT code, 6 runs (122 atoms): 117 to 403 s each on 16 vCPUs (AMD EPYC, Intel Xeon).", "levels of the glass in our DFT code, once with HSE06 and twice with dielectric-dependent PBE0, 6 runs (122 atoms): 204 to 504 s each on 16 vCPUs (Intel Xeon).", "melt and quench of the insulator on the channel with PET-MAD, 10 runs (294 atoms): 1,216 to 2,300 s each on 16 vCPUs (AMD EPYC, Intel Xeon).", "r²SCAN relaxation of the stack in our DFT code, 10 runs (390 atoms): 156 to 381 s each on 16 vCPUs (AMD EPYC, Intel Xeon)."]}